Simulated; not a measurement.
{"step": "Al(N(CH3)2)3* + TaCl5* → Al(N(CH3)2)3Cl* + TaCl4*", "face": "Al₃Ta(110)", "about": "Part of a network of reactions for the thermal atomic layer deposition of Al3Ta on itself. The slab was cut from the crystal at rev-vdW-DF2's lattice (a = 3.846, c = 8.550 Å), and is 8.1 Å thick, with its lowest 57% of atoms held and Al outermost. In rev-vdW-DF2 it had the lowest surface energy of 23 endings of 9 low-index faces that aren't polar, each in its smallest cell, at chemical potentials midway between those of the film's equilibria with its two neighbouring solids. In rev-vdW-DF2's tests of this slab with Cl, CO and an adatom, a finer k-mesh than the energies' moved an energy of adsorption by up to 0.01 eV (0.7%), a wider cell (where the site was the same) by 0.01 eV (0.6%), and more held layers by 0.04 eV (2.3%), where the percentages are of those energies' mean size.", "method": "Plane-wave PAW DFT in our DFT code. rev-vdW-DF2 made the structures and vibrations, from starts that learned potentials proposed, and r²SCAN+rVV10, optB88-vdW and RPBE are single points on those structures. optB88-vdW is close kin to rev-vdW-DF2, so their agreement shows little, and RPBE has no dispersion, so it binds large fragments too weakly. A star marks what is adsorbed. Each fragment is alone in its cell on a clean face, where a film that grows is crowded and rough. Energies are electronic, with no zero-point energy unless they say so. The slab is Al88Ta24, with its lowest 64 atoms held, in a cell of 1.86 nm² by 27.5 Å, with a dipole correction. Its k-mesh is 2×2 shifted for structures and 3×3 shifted for energies, which are extrapolated from a Gaussian smearing of 0.2 eV. Each energy had a search for lower electronic states. rev-vdW-DF2's also tested for a magnet, and the other methods have spin only where it found one. Wavenumbers are with the slab held still, so by the reduced mass the stretch of a bond to one of its atoms is too low, by up to about half where that atom is much the lighter. Reactants and products are each at their lowest found, and apart, from runs that aren't among those timed here. For a metal complex that any cycle doses, a whole silane, H2, O2, O3 and N2O, that is only among the forms in which it lands from the gas. Atoms count as bonded within 1.22 times the sum of their covalent radii plus 0.1 Å, and hollows of different stacking aren't told apart.", "search": "The learned potential PET-MAD began 18 scans and 40 guesses with the bonds half made, and refined the lowest, which it also tried at 24 other places. Another learned potential climbed from 32 copies of the lowest tops. DFT tried 4 of the lowest paths, and a lower one may exist. Moves between sites and conformers are taken to be faster than the step. One calculator jumped between all these structures, which is the likely cause of any warning on its trajectory's energy.", "known_errors": ["Against 15 barriers of small molecules on Ru, Rh, Ir and NiAl, derived from measurements (three are those of functionals that match molecular beams, one of them RPBE), the mean absolute error was 0.41 eV (46% of the mean size) in rev-vdW-DF2, 0.50 (55%) in r²SCAN+rVV10, 0.35 (39%) in optB88-vdW and 0.16 (18%) in RPBE. On average rev-vdW-DF2 put the 7 from the gas 0.56 eV (77%) too low, the 5 splittings on the surface 0.29 eV (31%) too low and the 3 recombinations 0.28 eV (22%) too high. In rev-vdW-DF2, 29 differences between them of over 0.2 eV (0.87 on average) were 58% off, and 86% had the right sign. So rev-vdW-DF2 missed our pass mark (0.2 eV and 25%, with differences under 50% off and 85% right in sign). RPBE met it. Trends between faces are barely tested. No measured case had a halogen, a precursor or a large ligand, or was on Mo or a silicide.", "In all 26 whole reactions that were checked against tabulated enthalpies (of metal halides, carbonyls and RuO₄), all four methods put the way from the gaseous precursor to the film too far uphill, by a mean 1.6 to 1.9 eV a molecule (47% to 57% of the mean size). Their spread doesn't show this error, and how it's shared among the steps is unknown.", "A random 162 steps were searched again on PET-MAD alone, about three times as hard and from another seed. In rev-vdW-DF2 its top was over 0.1 eV lower (about 14% of a typical barrier) in 24, and that much higher in 11. Only 10 of the lower ones were converged saddles that lead to the products, and those were at most 0.5 eV lower.", "As a test of the program alone, VASP made r²SCAN+rVV10 single points on the same structures for 1099 steps of smaller fragments without spin. Its barriers differed from our DFT code's by a mean 0.004 eV (0.6% of their mean size), and by at most 0.03."], "outcome": "The top is a saddle that was converged on DFT's forces, with a negative curvature along its mode. DFT relaxations from its two sides gave the structures before and after it. Those could stop at 0.05 eV/Å, so either may be a shelf and no true minimum.", "top_above_the_reactants_eV": {"rev-vdW-DF2": 1.23, "r²SCAN+rVV10": 1.3, "optB88-vdW": 1.11, "RPBE": 1.25, "range": "0.19 eV, 16% of their mean size (0.19 eV without RPBE)"}, "reaction_energy_eV": {"rev-vdW-DF2": -0.68, "r²SCAN+rVV10": -0.57, "optB88-vdW": -0.72, "RPBE": -0.43, "range": "0.29 eV, 48% of their mean size (0.15 eV without RPBE)", "signs": "agree"}, "rates": {"about": "By transition-state theory, at kT/h over the highest in free energy of the top and the two sides, with no tunnelling, diffusion or count of equivalent paths. Where two fragments meet, a constant is per site, and is to be multiplied by both coverages. The adsorbate's atoms vibrate harmonically on a rigid slab, with imaginary modes and those under 50 cm⁻¹ raised to that, which understates the entropy of what is loosely bound.", "°C": [200, 300, 400], "forward": {"rev-vdW-DF2_zero_point_change_to_the_top_eV": 0.01, "rev-vdW-DF2_prefactor_over_the_top_at_300_°C_per_s": "1.4e+13", "log10_rate_constant_per_s": {"rev-vdW-DF2": [-0.1, 2.3, 3.9], "r²SCAN+rVV10": [-0.9, 1.6, 3.3], "optB88-vdW": [1.2, 3.3, 4.8], "RPBE": [-0.4, 2.0, 3.7], "range": [2.1, 1.7, 1.5], "range_without_RPBE": [2.1, 1.7, 1.5]}}, "backward": {"rev-vdW-DF2_zero_point_change_to_the_top_eV": -0.04, "rev-vdW-DF2_prefactor_over_the_top_at_300_°C_per_s": "6.6e+13", "log10_rate_constant_per_s": {"rev-vdW-DF2": [-6.0, -2.5, 0.0], "r²SCAN+rVV10": [-5.7, -2.3, 0.2], "optB88-vdW": [-5.2, -1.9, 0.5], "RPBE": [-3.7, -0.6, 1.6], "range": [2.3, 1.9, 1.6], "range_without_RPBE": [0.8, 0.6, 0.5]}}}, "in_rev-vdW-DF2": {"apart": {"Al(N(CH3)2)3*": "Al to 3 Al and 1 Ta; N to 1 Al (×2)", "TaCl5*": "Ta to 4 Al and 1 Ta; Cl to 1 Al (×4)", "Al(N(CH3)2)3Cl*": "Al to 1 Al; N to 1 Al (×3)", "TaCl4*": "Ta to 4 Al and 1 Ta; Cl to 1 Al (×4)"}, "along_the_path": {"before": {"eV_against_the_top_on_the_structures_mesh": -0.82, "parting_Ta29–Cl30_Å": 2.46, "forming_Al1–Cl30_Å": 3.6, "bonded": "Al to 2 Al and 1 Ta; N to 1 Al (×2); Ta to 4 Al and 1 Ta; Cl to 1 Al (×4)"}, "top": {"eV_against_the_top_on_the_structures_mesh": 0.0, "parting_Ta29–Cl30_Å": 3.08, "forming_Al1–Cl30_Å": 2.7, "bonded": "Al to 1 Al; N to 1 Al (×2); Ta to 4 Al and 1 Ta; Cl to 1 Al (×4)"}, "after": {"eV_against_the_top_on_the_structures_mesh": -1.61, "parting_Ta29–Cl30_Å": 5.42, "forming_Al1–Cl30_Å": 2.15, "bonded": "N to 1 Al (×2); Ta to 4 Al and 1 Ta; Cl to 1 Al (×4)"}}, "at_the_top": {"bonds_to_the_slab_Å": {"Al1–Al(s)": [3.1], "N15–Al(s)": [2.09], "N24–Al(s)": [2.04], "Ta29–Ta(s)": [2.96], "Ta29–Al(s)": [3.09, 3.12, 3.13, 3.16], "Cl30–Al(s)": [2.32], "Cl31–Al(s)": [2.3], "Cl33–Al(s)": [2.34], "Cl34–Al(s)": [2.37]}, "own_bonds_Å": {"Al1–N6": 1.81, "C2–N6": 1.46, "N6–C7": 1.46, "Al1–N15": 1.92, "C11–N15": 1.49, "N15–C16": 1.49, "Al1–N24": 1.94, "C20–N24": 1.49, "N24–C25": 1.49, "Al1–Cl30": 2.7, "Ta29–Cl30": 3.08, "Ta29–Cl31": 2.53, "Ta29–Cl32": 2.41, "Ta29–Cl33": 2.52, "Ta29–Cl34": 2.47}, "bader_charge_e": -2.49, "bader_charges_e": {"Al1": 2.32, "C2": 0.35, "N6": -1.38, "C7": 0.34, "C11": 0.28, "N15": -1.51, "C16": 0.27, "C20": 0.27, "N24": -1.5, "C25": 0.26, "Ta29": 1.42, "Cl30": -0.85, "Cl31": -0.76, "Cl32": -0.58, "Cl33": -0.76, "Cl34": -0.73}, "work_function_eV": {"clean": 4.01, "with_it": 4.03}, "d_band_centre_of_the_bonded_atoms_when_clean_eV": 0.47, "moment_of_the_cell_μB": 0.94, "largest_move_of_a_slab_atom_Å": 0.21, "wavenumbers_cm-1": "126i 39 45 52 61 62 70 75 85 90 98 101 105 110 118 133 140 147 160 184 195 197 204 206 209 214 220 223 234 238 247 247 255 259 262 275 287 294 312 334 352 375 396 440 471 531 577 632 866 875 966 995 1002 1051 1063 1065 1072 1078 1080 1123 1129 1134 1136 1191 1195 1250 1374 1381 1395 1401 1406 1407 1413 1420 1422 1425 1432 1435 1439 1449 1451 1454 1457 1471 2849 2850 2867 2879 2893 2903 2908 2911 2944 2960 2966 2968 2985 3000 3004 3024 3032 3044", "structure_Å": "Al1 0.00 0.00 2.72; C2 -0.59 0.49 5.50; H3 -1.55 0.02 5.25; H4 -0.77 1.57 5.71; H5 -0.25 0.04 6.45; N6 0.41 0.28 4.46; C7 1.69 0.83 4.90; H8 1.62 1.90 5.15; H9 2.06 0.29 5.80; H10 2.46 0.73 4.11; C11 -2.71 -1.06 2.78; H12 -2.69 -1.10 3.89; H13 -2.41 -2.03 2.37; H14 -3.75 -0.89 2.46; N15 -1.86 0.04 2.25; C16 -2.46 1.33 2.68; H17 -2.46 1.43 3.78; H18 -3.52 1.37 2.35; H19 -1.92 2.18 2.25; C20 0.23 -2.85 2.95; H21 0.84 -3.74 2.75; H22 0.24 -2.64 4.04; H23 -0.79 -3.07 2.63; N24 0.79 -1.69 2.20; C25 2.23 -1.62 2.55; H26 2.75 -2.55 2.25; H27 2.35 -1.51 3.64; H28 2.72 -0.78 2.04; Ta29 1.09 5.58 1.83; Cl30 0.78 2.56 2.34; Cl31 3.56 5.84 2.30; Cl32 1.20 5.17 4.20; Cl33 -1.37 5.34 2.34; Cl34 0.92 7.98 2.40; Al(s) -1.76 -0.18 0.17; Al(s) 0.46 -1.87 0.18; Ta(s) 1.14 5.59 -1.13; Al(s) 1.37 8.15 0.08; Al(s) 0.89 3.00 0.07; Al(s) 3.57 6.43 0.08; Al(s) -1.32 4.78 0.07"}}, "notes": ["Whatever has over nine atoms other than H is in a wider cell than the rest. Each energy is taken against its own cell's clean slab."], "doubts": ["Some of these results are doubtful; see the notes after them."], "notes_on_the_results": {"doubts": ["TaCl4* had the program's warning on its electronic state: unconfirmed state."]}, "run_times": ["a search for a fragment's poses with the learned potential PET-MAD (140 atoms): 1,957 s on 16 vCPUs (AMD EPYC).", "a search for a step's saddles with the learned potential PET-MAD (146 atoms): 2,908 s on 16 vCPUs (AMD EPYC).", "rev-vdW-DF2 search for a saddle and its ends in our DFT code, with the learned potential PET-MAD choosing the steps, 2 runs (146 atoms): 4,020 to 5,221 s each on 16 vCPUs (Intel Xeon).", "rev-vdW-DF2 relaxation of a slab in our DFT code (112 atoms): 74 s on 16 vCPUs (AMD EPYC).", "rev-vdW-DF2 single point on a slab in our DFT code, with a search for lower electronic states, 2 runs (112 atoms): 42 to 577 s each on 16 vCPUs (AMD EPYC).", "r²SCAN+rVV10 single point on a slab in our DFT code, with a search for lower electronic states (112 atoms): 257 s on 16 vCPUs (AMD EPYC).", "optB88-vdW single point on a slab in our DFT code, with a search for lower electronic states (112 atoms): 103 s on 16 vCPUs (AMD EPYC).", "RPBE single point on a slab in our DFT code, with a search for lower electronic states (112 atoms): 89 s on 16 vCPUs (Intel Xeon).", "searches for saddles and their ends with a learned potential, and not DFT (146 atoms): 43 s on one shared H100.", "rev-vdW-DF2 single point on a slab in our DFT code, with a search for lower electronic states (146 atoms): 486 s on 32 vCPUs (Intel Xeon).", "r²SCAN+rVV10 single point on a slab in our DFT code, with a search for lower electronic states (146 atoms): 806 s on 32 vCPUs (Intel Xeon).", "optB88-vdW single point on a slab in our DFT code, with a search for lower electronic states (146 atoms): 366 s on 32 vCPUs (Intel Xeon).", "RPBE single point on a slab in our DFT code, with a search for lower electronic states (146 atoms): 522 s on 32 vCPUs (Intel Xeon).", "rev-vdW-DF2 force constants of an adsorbate by finite differences in our DFT code, 6 runs (146 atoms): 1,668 to 3,535 s each on 16 vCPUs (AMD EPYC, Intel Xeon)."]}